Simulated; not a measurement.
{"formula": "Ce3AlTiS7", "space_group": "P6_3", "property": "magnetic moments under pressure", "method": {"name": "r²SCAN, from cells of slightly less and more volume with the shape and atoms relaxed, at 0 K", "program": "dft", "known_error": "In our tests of r²SCAN on three strongly magnetic metals, the net moment's fall with pressure was within 12% of the measured one in two of them, but three times too small in YFe₂, and in 29 crystals whose d ln m/d ln V was 1 or more, another meta-GGA found no magnetic order in half, and typically differed by a factor of two in the rest."}, "notes": ["The remaining notes are on the crystal's structure and ground state.", "r²SCAN leaves the 4f electron of trivalent Ce at the Fermi level, which can make an insulator a metal. A partly filled 4f shell has several states in r²SCAN, and a calculation can end in one that is up to 0.1 eV per atom above the lowest.", "Without a U, r²SCAN can turn an insulating sulfide or selenide with moments into a metal, as r²SCAN did GaV₄S₈ in our tests, though most such metals had no gap in HSE06 either.", "r²SCAN can give a metal moments that are too large, or that the real one lacks, and can choose the wrong order."], "caution": "Some of these results are doubtful; see the notes after them.", "structure": {"cell": {"a": 10.004, "c": 6.268}, "sites": [["Ce", "6c", 0.1513, 0.3777, 0], ["Al", "2b", "1/3", "2/3", 0.4237], ["Ti", "2a", 0, 0, 0.3285], ["S", "2b", "1/3", "2/3", 0.7808], ["S", "6c", 0.0947, 0.2289, 0.5815], ["S", "6c", 0.0971, 0.5746, 0.2802]], "relaxed_in": "r²SCAN", "starting_structure": "a calculated one from the Materials Project"}, "values": {"log_moment_slope_with_log_volume": 0.06, "hydrostatic_bulk_modulus_GPa": 57.2}, "ground_state": {"method": "r²SCAN", "program": "dft", "energy_above_hull_meV_per_atom": 0, "magnetic_order": "ferromagnetic", "kind_of_order_is_decided_in_this_method": false}, "notes_on_the_results": {"notes": ["With 2% less and more volume (steps of 0.02 in ln V), and the shape and atoms relaxed, in the same magnetic order, the pressure changes by +1.14 and −1.15 GPa, which is a bulk modulus of 57.2 GPa. Each 1% of volume changes a by 0.37% and c by 0.26%.", "The integral of the spin density's size, which is 0.44 μB per atom, changes by −0.18% when squeezed and by +0.08% when stretched, so d ln m/d ln V is 0.06. The net moment doesn't change.", "Its elastic constants didn't settle whether the structure is mechanically stable, and these results are for it with its symmetry kept.", "The remaining notes are on the crystal's structure and ground state.", "The magnetic order is undecided, since the lowest states are too close to rank with confidence.", "The Ti ions lie on a symmetry axis and, by a rough count from the net moment, may have their d level partly filled, and no run started from a Jahn–Teller distortion that alternates from ion to ion. So r²SCAN could have missed a gap that needs such a distortion, or an order of the orbitals or charges."]}, "run_times": {"this_property": ["r²SCAN relaxation in a fixed cell, with its SCF unconverged, 7 runs (24 atoms, 200 k-points, spin-polarised): 5.5 to 6.8 min each on 16 vCPUs (AMD EPYC), summing to 44 min.", "r²SCAN relaxation in a fixed cell, 7 runs (24 atoms, 200 k-points, spin-polarised): from 16 min (3 steps) to 28 min (6 steps) on 32 vCPUs, summing to 2.6 h.", "Together these used 96 vCPU-hours."]}}